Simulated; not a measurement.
{"formula": "Cs2VCl5F", "space_group": "I4mm", "property": "effective masses", "method": {"name": "r²SCAN+U+rVV10 without spin–orbit coupling or phonons, as the bare bands' conductivity masses, averaged over each edge's carriers at 300 K", "program": "The DFT code and BoltzTraP2 26.3.1"}, "notes": ["A carrier's mass is the harmonic mean over directions.", "The distance to the next band is the least at one k-point, among the states within 0.1 eV of the edge.", "The masses are averaged over magnetic domains.", "The moments are held in their order, which a real crystal may have lost at 300 K. Another order, even of nearly the same energy, can halve or double a heavy mass.", "These masses can depend strongly on the U, and with the same U two codes differed by a quarter in one of our tests. Real carriers in such a crystal may hop as small polarons, which are left out.", "The remaining notes are on the crystal's structure and ground state.", "In our tests on five chlorides and bromides, the gap in r²SCAN with a U was up to 1.5 eV too narrow. We have tested no fluoride, whose gap may be several eV too narrow.", "r²SCAN+U+rVV10 can choose the wrong magnetic order, or give one to a crystal that really has none.", "A U can give moments to a compound with one d electron that really has none, as it does the metal SrVO₃, and VO₂, whose ions really pair."], "caution": "Some of these results are doubtful; see the notes after them.", "structure": {"cell": {"a": 7.192, "c": 9.827}, "sites": [["Cs", "4b", 0, 0.5, 0], ["V", "2a", 0, 0, 0.2512], ["Cl", "2a", 0, 0, 0.017], ["Cl", "8c", 0.2308, 0.2308, 0.2504], ["F", "2a", 0, 0, 0.4315]], "relaxed_in": "r²SCAN+U+rVV10 (U = 1 eV on V)", "starting_structure": "a calculated one from the Alexandria database"}, "values": {"electron_mass_mₑ": 14, "electron_masses_by_direction_mₑ": {"in the ab plane": 18, "along c": 9.4}, "electron_density_of_states_mass_mₑ": 9.5, "effective_density_of_conduction_states_at_300_K_per_cm3": 7.3e+20, "distance_to_the_next_conduction_band_of_its_spin_eV": 0.0, "hole_mass_mₑ": 13, "hole_masses_by_direction_mₑ": {"in the ab plane": 14, "along c": 11}, "hole_density_of_states_mass_mₑ": 7.6, "effective_density_of_valence_states_at_300_K_per_cm3": 5.2e+20, "distance_to_the_next_valence_band_of_its_spin_eV": 0.18}, "ground_state": {"method": "r²SCAN+U+rVV10", "program": "dft", "energy_above_hull_meV_per_atom": 2, "magnetic_order": "antiferromagnetic"}, "notes_on_the_results": {"notes": ["The gap of these bands, 1.37 eV, is well under HSE06's, 2.78, but HSE06 can overstate the gaps of such compounds, so either may be the nearer.", "The magnetic cell is twice as large as the crystal's primitive cell. That folds the bands, so the next band can be the same one, brought from another wavevector.", "The remaining notes are on the crystal's structure and ground state.", "The spins lie 7.1 Å or more apart and hardly couple, so they would be paramagnetic at all but the lowest temperatures."], "on_the_method": {"known_error": "We have no test on magnets or on bands as narrow as its electrons' and holes', whose masses depend strongly on the functional and the U, and whose real carriers often hop as small polarons."}}, "run_times": {"this_property": ["r²SCAN+U+rVV10 single point with band energies, 5 runs (18 atoms, 72 k-points, spin-polarised): from 28 s (bands at 26 k-points) to 3.1 min (bands at 320 k-points) on 16 vCPUs, summing to 6.5 min.", "BoltzTraP2, band interpolation and Boltzmann transport (18 atoms, 12 bands, 127 irreducible k-points): 2 s on 4 vCPUs (AMD EPYC).", "Together these used 1.7 vCPU-hours."]}}